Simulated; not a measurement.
{"material": "amorphous SiO₂/largely crystalline HfO₂ with an oxide layer of 75% In and 25% Mg", "family": "dipole layers between amorphous silica and largely crystalline hafnia", "design": {"dopant": "Mg", "codopant": "In", "share": 75}, "added_cations_1e14_per_cm2": {"In": 5.44, "Mg": 1.81}, "method": "Learned potentials made this structure. NEP89 quenched the two films, and PET-MAD relaxed them, and then, with every mass set to 25 u, melted the middle of the stack at 5000 K, held it at 3200 K for 4.5 ps, cooled it to 1400 K in 9 ps and then to 100 K, and relaxed it. r²SCAN at 500 eV (PAW, Γ point, dipole correction) then relaxed it for up to 12 steps, towards 0.12 eV/Å. Atoms tagged 0 stayed where the potentials put them, and those tagged 2 moved as one body. The undoped stacks' and crystalline oxides' values were calculated beforehand in the DFT code, with the same PAW files. A threshold shift is the vacuum step of a blank, which is the same stack with a layer of HfO₂, less this stack's.", "check_against_measurements": "This method missed its check: for six elements, differences between mean shifts were 0.32 V off, where 0.25 was allowed and predicting no change gives 0.44. That supports a large change's direction, and not its size. The other quantities are unchecked. No measured shift was compared for In.", "limits": "There is no silicon channel, gate metal or fixed charge, and the layer was put at the interface by hand. The potentials have no explicit long-range electrostatics. PET-MAD's energies favour large dipoles more than r²SCAN's do, so it probably exaggerates differences between layers. The slab's free faces can set its gap. The melt's height is fixed by an assumed volume for each oxide, which the added thickness mostly repeats.", "note": "This is one small glass. Its step scatters from glass to glass by 0.6 to 1.2 V, depending on the layer, so only the mean of many is a prediction. A state's shares are as the DFT code divides it among the atoms, and another division would give other shares.", "zero_of_the_shifts": "The blank only adds HfO₂ to HfO₂, which should shift nothing, yet its vacuum step lies 0.26 ± 0.05 V from that of the stack with no layer, for an unknown cause. So the zero of these shifts is unsure by about that much, and those from the blank were mostly more negative than the measured ones.", "threshold_shift_of_all_cells_V": {"mean": -0.276, "standard_error": 0.065, "cells": 128, "mean_from_the_stack_with_no_layer": -0.012}, "r2SCAN": {"vacuum_step_hafnia_less_silica_eV": -1.536, "slab_gap_eV": 3.07, "highest_filled_state_shares": {"O": 0.95, "Si": 0.0, "Hf": 0.01, "In": 0.04, "Mg": 0.0}, "lowest_empty_state_shares": {"O": 0.55, "Si": 0.01, "Hf": 0.07, "In": 0.33, "Mg": 0.03}, "threshold_shift_V": -0.108, "largest_force_left_eV_per_angstrom": 0.097, "dopants": {"In": {"effective_coordination_number": 4.48, "oxygen_bond_angstrom": 2.129, "share_of_its_oxygens_on_Si": 0.23, "share_of_its_oxygens_on_Hf": 0.73}, "Mg": {"effective_coordination_number": 3.74, "oxygen_bond_angstrom": 2.026, "share_of_its_oxygens_on_Si": 0.38, "share_of_its_oxygens_on_Hf": 0.5}}, "Si_O_Si_bridges": 45, "oxygens_on_one_Si": 6, "O_O_bonds": 0}, "structure_from_the_learned_potentials": {"cell_angstrom": [10.5, 10.5, 28.0], "elements": "O Si Si O O Si Si O O Si O O Si O O O O O Si O O O O O O O O O Si O O Si O O O Si Si O O O Si O O O Si O O Si O O Si Si Si O Si O O O O Si O O Si Si Si O Si Si O O O O O O Hf O Hf Hf O O O O Hf Hf O Hf O O O O O O Hf Hf O O Hf Hf O O Hf O O Hf Hf O O O O Hf Hf O O Hf O O Hf O O O O O Hf O O Hf O Hf O Hf O O O O Hf O O O Hf O O O O Hf O In O O O In O Mg O Mg O O O O In O In In In", "tags": "0111010000010110100011110101010100000000111101111010001110010101110110011122112221212211122212112211221222211112112111221212121112222212112211211111111111111111111", "positions_angstrom": [[0.079, 10.281, 7.434], [8.669, 3.355, 11.378], [6.894, 5.608, 10.582], [1.282, 3.557, 9.605], [1.404, 2.57, 7.23], [7.02, 3.212, 8.884], [5.028, 10.358, 6.798], [2.867, 2.865, 5.12], [10.083, 4.404, 7.453], [9.795, 4.608, 5.842], [2.537, 8.238, 8.202], [6.065, 2.038, 9.424], [1.362, 2.436, 5.608], [8.848, 8.469, 11.719], [4.636, 0.329, 10.796], [9.0, 10.304, 5.274], [7.704, 6.896, 10.019], [5.268, 10.115, 8.377], [1.043, 3.939, 8.03], [8.203, 4.44, 5.491], [8.79, 9.1, 9.0], [5.556, 6.148, 11.335], [1.932, 2.638, 12.196], [0.867, 9.191, 9.817], [4.459, 1.349, 6.494], [2.296, 10.394, 14.857], [0.972, 0.906, 5.218], [4.66, 8.183, 9.893], [0.024, 10.211, 5.796], [1.814, 5.125, 11.981], [4.045, 9.175, 6.265], [5.067, 1.91, 10.679], [6.815, 3.069, 7.274], [0.403, 8.743, 5.275], [2.076, 5.134, 7.635], [9.358, 0.05, 8.486], [3.682, 5.298, 7.857], [0.218, 3.483, 5.081], [10.279, 6.094, 5.392], [7.656, 1.917, 5.155], [4.266, 6.778, 10.557], [0.697, 7.345, 12.814], [7.742, 4.707, 11.65], [3.785, 2.857, 10.341], [0.621, 7.326, 6.015], [3.845, 5.667, 9.442], [5.768, 2.44, 11.998], [5.306, 9.644, 9.9], [6.786, 9.435, 10.485], [2.228, 7.192, 5.804], [0.74, 0.132, 10.494], [4.264, 2.882, 5.966], [7.805, 0.562, 6.02], [8.265, 0.832, 7.565], [0.998, 3.956, 12.709], [8.422, 3.08, 9.766], [6.505, 4.703, 9.292], [6.435, 10.212, 6.016], [4.238, 3.925, 7.223], [1.571, 6.673, 11.622], [4.31, 6.599, 7.103], [1.009, 6.746, 10.07], [3.308, 7.849, 6.813], [2.222, 2.586, 10.52], [1.108, 7.884, 8.894], [9.892, 0.804, 9.806], [7.058, 3.302, 5.703], [8.057, 8.455, 10.31], [3.103, 7.218, 11.593], [5.545, 3.432, 5.086], [0.199, 7.421, 7.6], [10.125, 3.842, 11.861], [4.87, 8.017, 14.696], [1.511, 9.301, 17.343], [4.041, 3.826, 21.393], [0.159, 3.829, 22.867], [5.48, 9.15, 18.72], [2.813, 7.572, 17.426], [5.456, 5.581, 20.91], [2.926, 5.576, 21.105], [2.601, 0.325, 22.915], [4.296, 4.61, 15.013], [6.704, 2.075, 22.493], [0.023, 5.512, 18.699], [8.178, 5.576, 21.105], [6.705, 9.074, 22.493], [2.848, 2.475, 15.671], [1.325, 7.136, 18.712], [9.157, 2.104, 17.184], [7.85, 7.324, 22.917], [5.41, 3.829, 22.865], [5.454, 2.079, 20.908], [6.754, 1.729, 13.578], [1.456, 9.073, 22.495], [9.24, 8.994, 17.262], [4.494, 3.824, 19.288], [1.455, 5.575, 22.496], [4.042, 7.326, 21.394], [0.581, 0.133, 12.084], [9.341, 7.303, 19.167], [1.455, 2.075, 22.493], [0.159, 0.329, 22.866], [1.062, 4.147, 17.689], [9.292, 3.826, 21.393], [9.291, 7.327, 21.393], [0.159, 7.33, 22.869], [0.204, 2.08, 20.91], [6.491, 5.737, 16.979], [9.71, 0.331, 19.124], [7.929, 7.284, 17.409], [5.213, 5.678, 18.668], [2.928, 9.075, 21.105], [0.905, 4.07, 14.285], [4.959, 2.838, 15.756], [7.851, 0.324, 22.916], [9.147, 5.568, 17.153], [8.149, 0.244, 17.288], [6.307, 3.132, 17.472], [2.6, 7.323, 22.918], [2.927, 2.078, 21.104], [4.846, 1.529, 14.259], [8.177, 9.076, 21.105], [2.803, 0.417, 16.778], [2.601, 3.825, 22.919], [1.928, 6.945, 15.707], [9.291, 0.327, 21.392], [4.568, 1.352, 17.111], [5.376, 1.97, 18.846], [6.812, 0.439, 18.756], [4.04, 0.326, 21.392], [5.409, 0.33, 22.866], [0.206, 5.58, 20.911], [8.177, 2.077, 21.103], [5.408, 7.329, 22.869], [0.127, 8.937, 18.727], [0.206, 9.079, 20.909], [6.913, 3.355, 14.871], [6.632, 7.322, 18.929], [6.706, 5.575, 22.495], [5.456, 9.079, 20.91], [4.156, 7.418, 19.217], [9.513, 3.86, 19.339], [7.851, 3.825, 22.918], [0.088, 2.221, 18.65], [9.821, 9.138, 14.373], [6.535, 9.175, 14.858], [8.416, 2.05, 12.335], [4.277, 0.277, 19.363], [7.658, 7.225, 14.925], [8.037, 3.871, 16.607], [1.984, 1.059, 10.081], [9.167, 7.51, 13.478], [7.161, 10.279, 13.174], [2.816, 1.545, 13.875], [4.041, 9.191, 17.258], [1.714, 1.367, 18.095], [3.707, 5.732, 17.347], [6.75, 9.0, 17.039], [5.637, 6.194, 15.037], [7.291, 0.662, 15.561], [2.222, 4.588, 15.876], [9.196, 10.336, 12.769], [1.314, 8.59, 14.519]]}, "structure_after_r2SCAN": {"cell_angstrom": [10.5, 10.5, 28.0], "elements": "O Si Si O O Si Si O O Si O O Si O O O O O Si O O O O O O O O O Si O O Si O O O Si Si O O O Si O O O Si O O Si O O Si Si Si O Si O O O O Si O O Si Si Si O Si Si O O O O O O Hf O Hf Hf O O O O Hf Hf O Hf O O O O O O Hf Hf O O Hf Hf O O Hf O O Hf Hf O O O O Hf Hf O O Hf O O Hf O O O O O Hf O O Hf O Hf O Hf O O O O Hf O O O Hf O O O O Hf O In O O O In O Mg O Mg O O O O In O In In In", "tags": "0111010000010110100011110101010100000000111101111010001110010101110110011122112221212211122212112211221222211112112111221212121112222212112211211111111111111111111", "positions_angstrom": [[0.079, 10.281, 7.434], [8.493, 3.386, 11.35], [6.775, 5.648, 10.558], [1.174, 3.545, 9.593], [1.404, 2.57, 7.23], [6.857, 3.222, 8.869], [5.028, 10.358, 6.798], [2.867, 2.865, 5.12], [10.083, 4.404, 7.453], [9.795, 4.608, 5.842], [2.537, 8.238, 8.202], [5.775, 2.096, 9.233], [1.362, 2.436, 5.608], [8.724, 8.514, 11.648], [4.566, 0.386, 10.784], [9.0, 10.304, 5.274], [7.551, 6.937, 9.958], [5.268, 10.115, 8.377], [1.043, 3.939, 8.03], [8.203, 4.44, 5.491], [8.769, 9.088, 8.945], [5.457, 6.177, 11.365], [1.645, 2.651, 12.168], [0.85, 9.154, 9.826], [4.459, 1.349, 6.494], [1.977, 10.469, 14.726], [0.972, 0.906, 5.218], [4.588, 8.24, 9.967], [0.024, 10.211, 5.796], [1.696, 5.123, 11.986], [4.045, 9.175, 6.265], [4.93, 1.972, 10.589], [6.815, 3.069, 7.274], [0.403, 8.743, 5.275], [2.076, 5.134, 7.635], [9.358, 0.05, 8.486], [3.682, 5.298, 7.857], [0.218, 3.483, 5.081], [10.279, 6.094, 5.392], [7.656, 1.917, 5.155], [4.177, 6.816, 10.569], [0.497, 7.362, 12.647], [7.63, 4.772, 11.627], [3.612, 2.901, 10.42], [0.621, 7.326, 6.015], [3.81, 5.703, 9.438], [5.808, 2.604, 11.746], [5.246, 9.692, 9.906], [6.751, 9.517, 10.406], [2.228, 7.192, 5.804], [0.687, 0.072, 10.533], [4.264, 2.882, 5.966], [7.805, 0.562, 6.02], [8.265, 0.832, 7.565], [0.737, 4.009, 12.612], [8.2, 2.989, 9.787], [6.392, 4.73, 9.276], [6.435, 10.212, 6.016], [4.238, 3.925, 7.223], [1.455, 6.654, 11.564], [4.31, 6.599, 7.103], [0.971, 6.686, 9.994], [3.308, 7.849, 6.813], [2.061, 2.58, 10.536], [1.104, 7.867, 8.879], [9.846, 0.763, 9.848], [7.058, 3.302, 5.703], [7.972, 8.481, 10.23], [2.98, 7.209, 11.574], [5.545, 3.432, 5.086], [0.199, 7.421, 7.6], [9.975, 3.924, 11.624], [4.446, 8.138, 14.191], [1.019, 9.447, 17.218], [3.351, 3.926, 21.041], [-0.531, 3.929, 22.516], [4.892, 9.234, 18.389], [2.205, 7.672, 17.19], [4.767, 5.681, 20.558], [2.237, 5.676, 20.753], [1.911, 0.425, 22.564], [3.828, 4.733, 14.7], [6.015, 2.175, 22.142], [-0.612, 5.622, 18.385], [7.488, 5.677, 20.754], [6.016, 9.175, 22.142], [2.436, 2.591, 15.417], [0.673, 7.225, 18.422], [8.606, 2.192, 16.873], [7.16, 7.425, 22.566], [4.72, 3.929, 22.514], [4.764, 2.179, 20.556], [6.506, 1.824, 13.437], [0.766, 9.174, 22.143], [8.67, 9.103, 16.945], [3.829, 3.9, 18.949], [0.766, 5.675, 22.144], [3.352, 7.426, 21.043], [0.492, 0.042, 12.121], [8.685, 7.4, 18.84], [0.766, 2.175, 22.142], [-0.53, 0.429, 22.515], [0.453, 4.229, 17.446], [8.603, 3.926, 21.042], [8.602, 7.428, 21.042], [-0.531, 7.431, 22.518], [-0.485, 2.18, 20.558], [5.879, 5.889, 16.632], [9.088, 0.438, 18.794], [7.332, 7.401, 17.065], [4.608, 5.736, 18.322], [2.238, 9.175, 20.754], [0.418, 4.17, 14.15], [4.513, 2.968, 15.424], [7.161, 0.425, 22.564], [8.593, 5.716, 16.794], [7.594, 0.346, 17.072], [5.754, 3.333, 17.249], [1.91, 7.423, 22.566], [2.237, 2.178, 20.753], [4.496, 1.7, 13.881], [7.487, 9.177, 20.754], [2.35, 0.521, 16.642], [1.912, 3.925, 22.567], [1.438, 7.052, 15.455], [8.601, 0.427, 21.04], [4.172, 1.407, 16.731], [4.788, 2.076, 18.515], [6.204, 0.526, 18.509], [3.351, 0.427, 21.041], [4.719, 0.43, 22.514], [-0.483, 5.681, 20.559], [7.488, 2.177, 20.752], [4.719, 7.429, 22.517], [-0.49, 9.032, 18.421], [-0.484, 9.179, 20.558], [6.49, 3.502, 14.636], [5.999, 7.427, 18.589], [6.016, 5.675, 22.143], [4.766, 9.179, 20.559], [3.53, 7.487, 18.896], [8.809, 3.978, 18.977], [7.162, 3.925, 22.566], [-0.488, 2.368, 18.334], [9.55, 9.197, 14.249], [6.067, 9.294, 14.546], [8.342, 2.136, 12.405], [3.577, 0.39, 18.953], [7.213, 7.371, 14.727], [7.533, 3.979, 16.388], [1.907, 1.034, 10.127], [8.852, 7.572, 13.422], [6.927, 10.38, 12.98], [2.476, 1.536, 13.689], [3.522, 9.202, 16.908], [1.147, 1.555, 17.795], [3.062, 5.776, 17.079], [6.19, 9.145, 16.731], [5.148, 6.313, 14.64], [6.777, 0.813, 15.336], [1.762, 4.674, 15.681], [8.986, 10.409, 12.667], [1.06, 8.711, 14.191]]}, "run_times": ["melt and quench of 2 cells with the learned potential PET-MAD, 64 runs (163 atoms): 2,043 to 5,865 s each on 4 vCPUs (AMD EPYC, Intel Xeon).", "r²SCAN relaxation, 128 runs (163 atoms): 87 to 713 s each on 16 vCPUs (AMD EPYC, Intel Xeon).", "HSE06 single point, 4 runs (163 atoms): 634 to 851 s each on 16 vCPUs (AMD EPYC, Intel Xeon)."]}